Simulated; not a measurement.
{"step": "SiHN(C(CH3)(NCH3))(CH3)* → SiN(C(CH3)(NCH3))(CH3)* + H*", "face": "MnP-type RhSi(011)", "about": "Part of a network of reactions for the thermal atomic layer deposition of RhSi on itself. The slab was cut from the crystal at rev-vdW-DF2's lattice (a = 5.570, b = 3.107, c = 6.393 Å), and is 7.0 Å thick, with its lowest 50% of atoms held and Si outermost. In rev-vdW-DF2 it had the lowest surface energy of 38 endings of 9 low-index faces that aren't polar, each in its smallest cell, at chemical potentials midway between those of the film's equilibria with its two neighbouring solids. In rev-vdW-DF2's tests of this slab with Cl, CO and an adatom, a finer k-mesh than the energies' moved an energy of adsorption by up to 0.02 eV (1.2%), and more held layers by 0.05 eV (3.8%), where the percentages are of those energies' mean size. The film is taken to be this form of the crystal, though it may grow in another, or be amorphous.", "method": "Plane-wave PAW DFT in our DFT code. rev-vdW-DF2 made the structures and vibrations, from starts that learned potentials proposed, and r²SCAN+rVV10, optB88-vdW and RPBE are single points on those structures. optB88-vdW is close kin to rev-vdW-DF2, so their agreement shows little, and RPBE has no dispersion, so it binds large fragments too weakly. A star marks what is adsorbed. Each fragment is alone in its cell on a clean face, where a film that grows is crowded and rough. Energies are electronic, with no zero-point energy unless they say so. The slab is Rh48Si48, with its lowest 48 atoms held, in a cell of 1.58 nm² by 25 Å, with a dipole correction. Its k-mesh is 2×2 shifted for structures and 2×2 shifted for energies, which are extrapolated from a Gaussian smearing of 0.2 eV. Each energy had a search for lower electronic states. rev-vdW-DF2's also tested for a magnet, and the other methods have spin only where it found one. Wavenumbers are with the slab held still, so by the reduced mass the stretch of a bond to one of its atoms is too low, by up to about half where that atom is much the lighter. Reactants and products are each at their lowest found, and apart, from runs that aren't among those timed here. Atoms count as bonded within 1.22 times the sum of their covalent radii plus 0.1 Å, and hollows of different stacking aren't told apart.", "search": "The learned potential PET-MAD began 18 scans and 40 guesses with the bonds half made, and refined the lowest, which it also tried at 24 other places. Another learned potential climbed from 32 copies of the lowest tops. DFT tried 3 of the lowest paths, and a lower one may exist. Moves between sites and conformers are taken to be faster than the step. One calculator jumped between all these structures, which is the likely cause of any warning on its trajectory's energy.", "known_errors": ["Against 15 barriers of small molecules on Ru, Rh, Ir and NiAl, derived from measurements (three are those of functionals that match molecular beams, one of them RPBE), the mean absolute error was 0.41 eV (46% of the mean size) in rev-vdW-DF2, 0.50 (55%) in r²SCAN+rVV10, 0.35 (39%) in optB88-vdW and 0.16 (18%) in RPBE. On average rev-vdW-DF2 put the 7 from the gas 0.56 eV (77%) too low, the 5 splittings on the surface 0.29 eV (31%) too low and the 3 recombinations 0.28 eV (22%) too high. In rev-vdW-DF2, 29 differences between them of over 0.2 eV (0.87 on average) were 58% off, and 86% had the right sign. So rev-vdW-DF2 missed our pass mark (0.2 eV and 25%, with differences under 50% off and 85% right in sign). RPBE met it. Trends between faces are barely tested. No measured case had a halogen, a precursor or a large ligand, or was on Mo or a silicide.", "A random 162 steps were searched again on PET-MAD alone, about three times as hard and from another seed. In rev-vdW-DF2 its top was over 0.1 eV lower (about 14% of a typical barrier) in 24, and that much higher in 11. Only 10 of the lower ones were converged saddles that lead to the products, and those were at most 0.5 eV lower.", "As a test of the program alone, VASP made r²SCAN+rVV10 single points on the same structures for 1099 steps of smaller fragments without spin. Its barriers differed from our DFT code's by a mean 0.004 eV (0.6% of their mean size), and by at most 0.03."], "outcome": "The top is a saddle that was converged on DFT's forces, with a negative curvature along its mode. DFT relaxations from its two sides gave the structures before and after it. Those could stop at 0.05 eV/Å, so either may be a shelf and no true minimum.", "top_above_the_reactants_eV": {"rev-vdW-DF2": 0.36, "r²SCAN+rVV10": 0.41, "optB88-vdW": 0.42, "RPBE": 0.21, "range": "0.21 eV, 60% of their mean size (0.06 eV without RPBE)"}, "reaction_energy_eV": {"rev-vdW-DF2": 0.01, "r²SCAN+rVV10": 0.04, "optB88-vdW": -0.02, "RPBE": -0.29, "range": "0.33 eV, of values near zero (0.06 eV without RPBE)", "signs": "differ, but only by RPBE's"}, "rates": {"about": "By transition-state theory, at kT/h over the highest in free energy of the top and the two sides, with no tunnelling, diffusion or count of equivalent paths. Where two fragments meet, a constant is per site, and is to be multiplied by both coverages. The adsorbate's atoms vibrate harmonically on a rigid slab, with imaginary modes and those under 50 cm⁻¹ raised to that, which understates the entropy of what is loosely bound.", "°C": [200, 300, 400], "forward": {"rev-vdW-DF2_zero_point_change_to_the_top_eV": -0.09, "rev-vdW-DF2_prefactor_over_the_top_at_300_°C_per_s": "1.1e+13", "log10_rate_constant_per_s": {"rev-vdW-DF2": [10.0, 10.6, 11.0], "r²SCAN+rVV10": [9.5, 10.2, 10.6], "optB88-vdW": [9.5, 10.2, 10.6], "RPBE": [11.7, 12.0, 12.2], "range": [2.2, 1.8, 1.6], "range_without_RPBE": [0.5, 0.4, 0.4]}}, "backward": {"rev-vdW-DF2_zero_point_change_to_the_top_eV": -0.07, "rev-vdW-DF2_prefactor_over_the_top_at_300_°C_per_s": "4.8e+12", "log10_rate_constant_per_s": {"rev-vdW-DF2": [9.5, 10.1, 10.5], "r²SCAN+rVV10": [9.3, 10.0, 10.4], "optB88-vdW": [8.7, 9.5, 10.0], "RPBE": [8.1, 8.9, 9.5], "range": [1.4, 1.2, 1.0], "range_without_RPBE": [0.8, 0.6, 0.5]}}}, "in_rev-vdW-DF2": {"apart": {"SiHN(C(CH3)(NCH3))(CH3)*": "N to 1 Si; Si to 2 Rh", "SiN(C(CH3)(NCH3))(CH3)*": "N to 1 Si; Si to 4 Rh and 2 Si", "H*": "H to 1 Si"}, "along_the_path": {"before": {"eV_against_the_top_on_the_structures_mesh": -0.33, "parting_Si16–H17_Å": 1.5, "bonded": "N to 1 Si; Si to 2 Rh and 2 Si"}, "top": {"eV_against_the_top_on_the_structures_mesh": 0.0, "parting_Si16–H17_Å": 1.96, "bonded": "N to 1 Si; Si to 3 Rh and 2 Si; H to 1 Si"}, "after": {"eV_against_the_top_on_the_structures_mesh": -0.21, "parting_Si16–H17_Å": 3.02, "bonded": "N to 1 Si; Si to 3 Rh and 3 Si; H to 1 Si"}}, "at_the_top": {"bonds_to_the_slab_Å": {"N5–Si(s)": [1.86], "Si16–Rh(s)": [2.34, 2.45, 2.64], "Si16–Si(s)": [2.53, 2.78], "H17–Si(s)": [1.64]}, "own_bonds_Å": {"C1–N5": 1.48, "N5–C6": 1.34, "C6–C7": 1.5, "C6–N11": 1.35, "N11–C12": 1.47, "N11–Si16": 1.83}, "bader_charge_e": -0.22, "bader_charges_e": {"C1": 0.31, "N5": -1.37, "C6": 1.01, "C7": 0.02, "N11": -1.4, "C12": 0.32, "Si16": 1.22}, "work_function_eV": {"clean": 4.84, "with_it": 3.58}, "d_band_centre_of_the_bonded_atoms_when_clean_eV": -2.06, "largest_move_of_a_slab_atom_Å": 0.25, "wavenumbers_cm-1": "460i 51 65 86 89 118 170 196 201 213 243 265 292 319 358 425 463 519 570 642 663 841 964 1003 1025 1083 1091 1116 1142 1156 1348 1365 1380 1413 1416 1431 1433 1443 1449 1452 1468 1499 2928 2929 2947 2994 3000 3009 3014 3036 3073", "structure_Å": "C1 0.00 0.00 2.64; H2 0.44 0.77 3.29; H3 -0.09 -0.95 3.19; H4 0.69 -0.16 1.80; N5 -1.30 0.44 2.10; C6 -2.33 0.61 2.94; C7 -2.15 0.29 4.40; H8 -1.13 0.52 4.73; H9 -2.32 -0.79 4.57; H10 -2.85 0.85 5.02; N11 -3.54 1.04 2.52; C12 -4.70 0.93 3.42; H13 -4.72 1.73 4.18; H14 -4.74 -0.05 3.91; H15 -5.61 1.03 2.80; Si16 -3.89 1.77 0.88; H17 -5.08 3.16 1.59; Si(s) -1.29 0.58 0.24; Si(s) -4.22 2.50 -1.52; Rh(s) -3.53 0.17 -0.79; Rh(s) -6.07 1.24 -0.51; Rh(s) -2.06 2.74 -0.42; Si(s) -5.89 3.59 0.24"}}, "run_times": ["a search for a fragment's poses with the learned potential PET-MAD (113 atoms): 1,210 s on 16 vCPUs (AMD EPYC).", "a search for a step's saddles with the learned potential PET-MAD (113 atoms): 1,321 s on 16 vCPUs (AMD EPYC).", "rev-vdW-DF2 search for a saddle and its ends in our DFT code, with the learned potential PET-MAD choosing the steps, 2 runs (113 atoms): 1,661 to 2,252 s each on 16 vCPUs (Intel Xeon).", "rev-vdW-DF2 relaxation of a slab in our DFT code (96 atoms): 34 s on 16 vCPUs (AMD EPYC).", "rev-vdW-DF2 single point on a slab in our DFT code, with a search for lower electronic states, 3 runs (96 to 113 atoms): 30 to 368 s each on 16 vCPUs (AMD EPYC).", "r²SCAN+rVV10 single point on a slab in our DFT code, with a search for lower electronic states, 2 runs (96 to 113 atoms): 138 to 203 s each on 16 vCPUs (AMD EPYC).", "optB88-vdW single point on a slab in our DFT code, with a search for lower electronic states, 2 runs (96 to 113 atoms): 26 to 50 s each on 16 vCPUs (AMD EPYC).", "RPBE single point on a slab in our DFT code, with a search for lower electronic states, 2 runs (96 to 113 atoms): 19 to 36 s each on 16 vCPUs (AMD EPYC).", "searches for saddles and their ends with a learned potential, and not DFT (113 atoms): 32 s on one shared H100.", "rev-vdW-DF2 force constants of an adsorbate by finite differences in our DFT code, 3 runs (113 atoms): 667 to 829 s each on 16 vCPUs (AMD EPYC)."]}